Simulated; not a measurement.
{"formula": "ScInS2", "space_group": "P6_3/mmc", "property": "orbital make-up of the electronic states", "method": {"name": "r²SCAN, with Löwdin's projections of the states", "program": "our DFT code", "known_error": "In our tests on 61 crystals, our DFT code and VASP agreed within 0.05 eV on a centre and 1 point on a share nine times in ten, but another choice of orbitals often changes a share by 10 to 60% of itself, and typically moves a centre by 0.1 eV, or by 0.3 for an early metal's d and 0.7 for a metal's p."}, "notes": ["Our DFT code projects the states on free atoms' orbitals, made orthogonal by Löwdin's method, and our own script averages over energy, so counts and shares are approximate.", "A shell's centre is the mean energy of the middle 80% of its filled states, over all its element's atoms, and its marks are the means around their 10% and 90% points. Its count includes its share of the bonds, so a formally empty shell has one too.", "Energies are from the valence-band top, and states are counted down to −17 eV. A shell may have gaps between its marks, so its centre is a mean and needn't be a level. Weight in a distant band can pull a mark far out, and the centre too.", "The shares of the highest filled and the lowest empty state are means over any states that are degenerate with them. Those within 0.3 eV can differ, since a flatter band nearby can outweigh that state.", "The rest of the states lies in shells that aren't named, such as most elements' outer s, or in no orbital, as between the atoms. Most metals' empty p shells aren't projected on, so their neighbours' counts and shares take in part of that weight.", "The d shell of Sc is wide enough to take in part of the neighbours' states, so its weight in the filled states can be too high.", "These states are calculated without spin–orbit coupling, which would split In 5p."], "values": {"filled_shells": {"Sc 3d": {"electrons_per_atom": 1.6, "centre_eV": null, "lower_mark_eV": null, "upper_mark_eV": -1.7}, "In 5s": {"electrons_per_atom": 1.7, "centre_eV": -3.65, "lower_mark_eV": -6.4, "upper_mark_eV": -1.3}, "In 5p": {"electrons_per_atom": 1.0, "centre_eV": null, "lower_mark_eV": null, "upper_mark_eV": -2.6}, "S 3p": {"electrons_per_atom": 4.8, "centre_eV": -3.36, "lower_mark_eV": -5.2, "upper_mark_eV": -1.8}}, "shares_within_0.3_eV_of_the_valence_band_top_percent": {"S 3p": 70, "In 5s": 24, "Sc 3d": 2, "In 5p": 1, "the rest": 3}, "shares_within_0.3_eV_of_the_conduction_band_bottom_percent": {"In 5p": 54, "Sc 3d": 24, "S 3p": 10, "In 5s": 1, "the rest": 10}, "shares_of_the_highest_filled_state_percent": {"S 3p": 72, "In 5s": 25, "the rest": 2}, "shares_of_the_lowest_empty_state_percent": {"In 5p": 76, "S 3p": 9, "Sc 3d": 6, "the rest": 9}}, "structure": {"cell": {"a": 3.738, "c": 14.89}, "sites": [["Sc", "2a", 0, 0, 0], ["In", "2c", "1/3", "2/3", 0.25], ["S", "4f", "1/3", "2/3", 0.5967]], "relaxed_in": "r²SCAN", "starting_structure": "a calculated one, made by putting other elements into a structure from the Materials Project or the Crystallography Open Database and relaxing it with the learned potential PET-OMat"}, "ground_state": {"method": "r²SCAN", "program": "our DFT code", "energy_above_hull_meV_per_atom": 42, "magnetic_order": "none"}, "notes_on_the_results": {"notes": ["Part of Sc 3d lies far down, among the s bands, which pull its lower mark down to −10.2 eV, and can pull its centre too, which comes out at −3.69 eV, so neither is given as a value.", "Part of In 5p lies far down, among the s bands, which pull its lower mark down to −13.2 eV, and can pull its centre too, which comes out at −5.80 eV, so neither is given as a value.", "The remaining notes are on the crystal's structure and ground state.", "At its size, the gap in r²SCAN is typically 20 to 40% too narrow, by our tests, and can be under half the real one."]}, "run_times": {"this_property": ["Our DFT code, r²SCAN single point with density of states (8 atoms, 243 k-points, 1,156-point k-mesh for the density of states): 8 s on 16 vCPUs (AMD EPYC)."]}}